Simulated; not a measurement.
{"formula": "YScMo2C3", "space_group": "Cm", "property": "electric field gradients and quadrupole couplings", "method": {"name": "r²SCAN", "program": "dft", "known_error": "In our tests on 74 crystals, 83 quadrupole couplings of various elements lay typically 10% from the measured ones, and within 25% four times in five, though small ones can be far off."}, "notes": ["The gradients are for atoms at rest. Vzz is the tensor's principal value of largest size. A coupling is the size of eQVzz/h, for the isotope's tabulated quadrupole moment Q (Stone, IAEA, INDC(NDS)-0833, 2021). A site's number counts its element's sites in the structure's order."], "values": {"sites": {"Y": {"Vzz_1e21_V_per_m2": -7.65, "asymmetry": 0.08}, "Sc": {"Vzz_1e21_V_per_m2": -3.03, "asymmetry": 0.47, "Vzz_axis": "at 12° to its shortest bond (to C)", "isotope": "45Sc", "quadrupole_coupling_size_MHz": 16.1, "highest_NQR_line_MHz": 3.38}, "Mo1": {"Vzz_1e21_V_per_m2": -10.5, "asymmetry": 0.25, "isotope": "95Mo", "quadrupole_coupling_size_MHz": 5.59, "highest_NQR_line_MHz": 1.66}, "Mo2": {"Vzz_1e21_V_per_m2": -9.12, "asymmetry": 0.27, "isotope": "95Mo", "quadrupole_coupling_size_MHz": 4.85, "highest_NQR_line_MHz": 1.43}, "C1": {"Vzz_1e21_V_per_m2": 1.21, "asymmetry": 0.55}, "C2": {"Vzz_1e21_V_per_m2": -2.25, "asymmetry": 0.41}, "C3": {"Vzz_1e21_V_per_m2": 1.15, "asymmetry": 0.14}}}, "structure": {"cell": {"a": 11.203, "b": 3.33, "c": 5.572, "beta": 109.31}, "sites": [["Y", "2a", 0, 0, 0], ["Sc", "2a", 0.2332, 0, 0.6323], ["Mo", "2a", 0.4667, 0, 0.4523], ["Mo", "2a", 0.762, 0, 0.1878], ["C", "2a", 0.3378, 0, 0.0655], ["C", "2a", 0.6175, 0, 0.334], ["C", "2a", 0.8818, 0, 0.562]], "relaxed_in": "r²SCAN", "starting_structure": "a calculated one from the Open Quantum Materials Database"}, "ground_state": {"method": "r²SCAN", "program": "dft", "energy_above_hull_meV_per_atom": 60, "magnetic_order": "none"}, "notes_on_the_results": {"notes": ["At Y, Mo1, Mo2, C1, C2 and C3, a coarser mesh of k-points may change the gradient by up to a quarter, or by 0.04 × 10²¹ V/m² where it is small."]}, "run_times": {"this_property": ["r²SCAN single point with electric field gradients, 2 runs (7 atoms): 22 s (2,000 k-points) and 38 s (4,500 k-points) on 16 vCPUs (Intel Xeon)."]}}